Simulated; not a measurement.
{"formula": "RhTiRuSe4", "space_group": "Cm", "property": "Mössbauer parameters", "of": {"nucleus": "99Ru"}, "method": {"name": "r²SCAN", "program": "dft", "known_error": "In our tests its isomer shifts missed 11 measured ones by 0.06 mm/s on average, of a range of 1.9."}, "notes": ["The parameters are for atoms at rest. Velocities are for the γ ray of 89.4 keV. The coupling is eQVzz, for the excited level's tabulated quadrupole moment Q of +231 mb (Stone, IAEA, INDC(NDS)-0833, 2021).", "The hyperfine field rests on the calculated magnetic order, leaves out its orbital and dipolar parts, which can be as large, and isn't given as a value. In our tests on two oxides, with parallel spins, it was 0.9 and 2.9 times the measured one.", "The isomer shift is against Ru metal, from the density at the nucleus by a straight line that is fitted to the measured shifts of 11 sites. Four of those are complex ions, which we calculated in salts of our own choice. We haven't compared this nucleus's calculated couplings with measured ones.", "The gradients are those of the magnetic state, whose order, uneven filling of the orbitals or slight distortion can give a site a gradient or an asymmetry that the structure's symmetry forbids."], "caution": "The crystal's structure or ground state is in some doubt; see the notes after the results.", "structure": {"cell": {"a": 12.771, "b": 3.643, "c": 6.2, "beta": 116.24}, "sites": [["Rh", "2a", 0, 0, 0], ["Ti", "2a", 0.4778, 0, 0.3819], ["Ru", "2a", 0.7207, 0, 0.6901], ["Se", "2a", 0.0993, 0, 0.7175], ["Se", "2a", 0.3708, 0, 0.6807], ["Se", "2a", 0.6302, 0, 0.2445], ["Se", "2a", 0.8431, 0, 0.1349]], "relaxed_in": "r²SCAN", "starting_structure": "a calculated one from the Open Quantum Materials Database"}, "values": {"sites": {"Ru": {"isomer_shift_mm_per_s": -0.69, "quadrupole_coupling_mm_per_s": 0.38, "Vzz_1e21_V_per_m2": 4.96, "asymmetry": 0.41, "Vzz_axis": "along a", "contact_hyperfine_field_T": null}}}, "ground_state": {"method": "r²SCAN", "program": "dft", "energy_above_hull_meV_per_atom": 61, "magnetic_order": "ferromagnetic", "kind_of_order_is_decided_in_this_method": false}, "notes_on_the_results": {"notes": ["At Ru the calculation gives a contact hyperfine field of −2.3 T, counted as positive along the crystal's net spin moment.", "By Löwdin's projections, Ru's d orbitals hold 7.38 electrons, and dxy + dx²−y² − (dxz + dyz)/2 − dz² is +0.12, with z along the axis of Vzz. These counts move charge from anions to cations, so they compare only between sites with like neighbours, and to about 0.03 electron. A positive imbalance makes Vzz more positive, but uneven p orbitals, which aren't counted, often outweigh it.", "The remaining notes are on the crystal's structure and ground state.", "The magnetic order is undecided, since the lowest states are too close to rank with confidence. DFT often gives a metal weak moments that the real one lacks, so this one's may not be real."]}, "run_times": {"this_property": ["r²SCAN single point with electric field gradients, 2 runs (7 atoms, spin-polarised): 3.6 min (1,536 k-points) and 7.1 min (3,645 k-points) on 16 vCPUs (AMD EPYC).", "r²SCAN single point (7 atoms, 768 k-points, spin-polarised): 80 s on 16 vCPUs (AMD EPYC).", "Together these used 3.2 vCPU-hours."]}}